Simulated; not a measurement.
{"material": "monolayer GaTe on NbS₂", "family": "contacts to monolayer semiconductors", "design": {"channel": "GaTe", "contact": "NbS2", "face": null}, "system": "monolayer GaTe on NbS₂", "channel": "GaTe", "contact": "NbS₂", "contact_structure": "2H", "contact_face": "(0001)", "method": "One unstrained sheet on a slab of the contact, relaxed in r²SCAN+rVV10 by our DFT code, with 0.1 eV of Gaussian smearing, from a structure that the learned potential PET-MAD had chosen and relaxed. The free sheet's HSE06 band edges, with spin–orbit shifts from r²SCAN in VASP, are placed by the electrostatic potential at the sheet's innermost atoms. The values are the cells' weighted mean.", "check_against_measurements": {"summary": "Against published spectra of 18 monolayers on clean conductors (such as those of Bruix et al.), hole barriers were 0.20 eV off (root mean square, and 0.64 at worst), and the change from one channel to another 0.13 eV off, while three monolayer transistors' electron barriers (Xing et al. and Liu et al.) were 0.16 to 0.63 eV under the calculated ones. The change from one contact to another is much less sure: in those spectra it was 0.23 eV off, no better than predicting no change (0.20), and in devices, mostly of thicker flakes that were calculated as one sheet, it was 0.34 eV off against 0.42, a gain that rests on one laboratory's series, with only 5 of 14 large calculated changes measured at half their size or more. One more measured contact gave no result, as its relaxation didn't settle. A later comparison, with one spectrum each of MoSSe, WSSe, PtTe₂, phosphorene, arsenene and PbI₂ (such as that of Sakano et al.), was worse: their hole barriers were 0.38 eV off (0.73 for phosphorene), and a change of channel 0.41 eV, against 0.73 for predicting none. Beyond those, only the dichalcogenides of Mo and W, PtSe₂, InSe and GaSe were compared. The other properties, the metallic compounds and most of the other contacts weren't.", "properties": {"electron barrier": {"bar": "missed, with an error of 0.23 eV in a change of contact in spectra, against 0.20 for predicting no change, though it met the bar in devices and, over all the spectra, for a change of channel", "least_change_taken_as_resolved": "0.45 eV"}, "hole barrier": {"bar": "missed, with an error of 0.23 eV in a change of contact in spectra, against 0.20 for predicting no change, though it met the bar in devices and, over all the spectra, for a change of channel", "least_change_taken_as_resolved": "0.45 eV"}}, "failed": {"a barrier's change between two contacts, against spectra": "an error in a change of 0.23 eV, against a bar of 0.40 and 0.20 for predicting no change, though it beat that against devices"}}, "limits": "This is an ideal, clean and static contact to an undoped sheet, unlike a metal that is evaporated straight onto one. The free sheet's edges are moved rigidly, which leaves out the contact's screening of the gap and the mixing of their states. Barriers read from transistors can be far lower. Only pure Fe, Co and Ni have spin, and no charge density wave is looked for, though a contact's free top layer can relax into one. The sheet can shift one thin slab's work function by up to about 0.3 eV.", "definitions": "The electron barrier is the sheet's conduction edge less the Fermi level, and the hole barrier the Fermi level less its valence edge. The spacing is between the two facing planes of atoms. The work of separation parts the two without letting either relax.", "free_sheet": {"structure": "GaSe type", "lattice_A": [4.064, 4.064], "ionisation_energy_eV": 5.626, "electron_affinity_eV": 3.504}, "values": {"electron_barrier_eV": 1.76, "hole_barrier_eV": 0.362, "work_function_of_slab_underside_eV": 6.292, "vacuum_level_change_on_adding_sheet_eV": -1.07, "rigid_work_of_separation_J_per_m2": 0.292, "spacing_between_outer_planes_A": 3.386}, "cells": [{"contact_thickness": "2 layers", "contact_strains": [0.0127, 0.0127], "area_A2": 128.72, "weight": 0.72, "values": {"electron_barrier_eV": 1.756, "hole_barrier_eV": 0.366, "work_function_of_slab_underside_eV": 6.314, "vacuum_level_change_on_adding_sheet_eV": -1.102, "rigid_work_of_separation_J_per_m2": 0.284, "spacing_between_outer_planes_A": 3.397}, "largest_force_eV_per_A": 0.024, "structure_from_learned_potential": {"cell_A": [[12.192, 0.0, 0.0], [-6.096, 10.558, 0.0], [0.0, 0.0, 31.524]], "symbols": ["Ga", "Ga", "Te", "Te", "Ga", "Ga", "Te", "Te", "Ga", "Ga", "Te", "Te", "Ga", "Ga", "Te", "Te", "Ga", "Ga", "Te", "Te", "Ga", "Ga", "Te", "Te", "Ga", "Ga", "Te", "Te", "Ga", "Ga", "Te", "Te", "Ga", "Ga", "Te", "Te", "S", "S", "S", "S", "S", "S", "S", "S", "S", "S", "S", "S", "S", "Nb", "Nb", "Nb", "Nb", "Nb", "Nb", "Nb", "Nb", "Nb", "Nb", "Nb", "Nb", "Nb", "S", "S", "S", "S", "S", "S", "S", "S", "S", "S", "S", "S", "S", "S", "S", "S", "S", "S", "S", "S", "S", "S", "S", "S", "S", "S", "Nb", "Nb", "Nb", "Nb", "Nb", "Nb", "Nb", "Nb", "Nb", "Nb", "Nb", "Nb", "Nb", "S", "S", "S", "S", "S", "S", "S", "S", "S", "S", "S", "S", "S"], "positions_A": [[-0.36, 1.304, 23.23], [-0.359, 1.304, 20.798], [-0.373, 3.651, 24.503], [-0.384, 3.652, 19.539], [-2.415, 4.816, 23.229], [-2.414, 4.814, 20.798], [-2.4, 7.155, 24.524], [-2.396, 7.165, 19.55], [-4.429, 8.334, 23.247], [-4.42, 8.333, 20.818], [-4.436, 10.681, 24.523], [-4.425, 10.673, 19.551], [3.694, 1.289, 23.248], [3.693, 1.282, 20.819], [3.684, 3.646, 24.502], [3.675, 3.619, 19.559], [1.655, 4.826, 23.218], [1.648, 4.826, 20.787], [1.674, 7.169, 24.501], [1.663, 7.189, 19.558], [-0.374, 8.336, 23.247], [-0.375, 8.341, 20.818], [-0.364, 10.682, 24.524], [-0.371, 10.676, 19.55], [7.764, 1.282, 23.23], [7.767, 1.281, 20.798], [7.753, 3.63, 24.506], [7.761, 3.617, 19.535], [5.723, 4.801, 23.219], [5.727, 4.79, 20.787], [5.729, 7.147, 24.503], [5.76, 7.146, 19.556], [3.71, 8.335, 23.218], [3.719, 8.34, 20.786], [3.708, 10.678, 24.505], [3.719, 10.688, 19.536], [-0.092, 0.04, 16.217], [3.223, 0.869, 16.218], [0.894, 3.294, 16.187], [-1.477, 5.718, 16.211], [-3.852, 8.171, 16.219], [6.489, 1.677, 16.212], [4.161, 4.13, 16.133], [1.807, 6.508, 16.132], [-0.545, 8.95, 16.216], [9.765, 2.479, 16.228], [7.402, 4.944, 16.187], [5.044, 7.355, 16.135], [2.716, 9.755, 16.188], [1.336, 1.382, 14.668], [4.62, 2.199, 14.64], [2.273, 4.627, 14.589], [-0.086, 7.072, 14.637], [-2.422, 9.514, 14.68], [7.896, 3.024, 14.668], [5.559, 5.465, 14.59], [3.191, 7.891, 14.591], [0.847, 10.324, 14.665], [-1.012, 3.822, 14.668], [-3.355, 6.276, 14.665], [6.488, 8.712, 14.645], [10.23, 0.58, 14.672], [-0.09, 0.045, 13.126], [3.197, 0.836, 13.126], [0.84, 3.258, 13.106], [-1.492, 5.708, 13.121], [-3.822, 8.163, 13.127], [6.494, 1.661, 13.122], [4.152, 4.08, 13.068], [1.779, 6.53, 13.068], [-0.56, 8.977, 13.124], [9.765, 2.471, 13.135], [7.451, 4.907, 13.104], [5.087, 7.364, 13.07], [2.72, 9.808, 13.107], [-0.469, 1.895, 10.087], [2.813, 2.707, 10.087], [0.469, 5.144, 10.087], [-1.876, 7.58, 10.087], [-4.22, 10.017, 10.087], [6.096, 3.519, 10.087], [3.751, 5.956, 10.087], [1.407, 8.392, 10.087], [5.158, 0.271, 10.087], [9.378, 4.332, 10.087], [7.034, 6.768, 10.087], [4.689, 9.205, 10.087], [8.44, 1.083, 10.087], [1.407, 1.354, 8.55], [4.689, 2.166, 8.55], [2.344, 4.602, 8.55], [0.0, 7.039, 8.55], [-2.344, 9.475, 8.55], [7.971, 2.978, 8.55], [5.627, 5.414, 8.55], [3.282, 7.851, 8.55], [0.938, 10.288, 8.55], [-0.938, 3.79, 8.55], [-3.282, 6.227, 8.55], [6.565, 8.663, 8.55], [10.316, 0.541, 8.55], [-0.469, 1.895, 7.0], [2.813, 2.707, 7.0], [0.469, 5.144, 7.0], [-1.876, 7.58, 7.0], [-4.22, 10.017, 7.0], [6.096, 3.519, 7.0], [3.751, 5.956, 7.0], [1.407, 8.392, 7.0], [5.158, 0.271, 7.0], [9.378, 4.332, 7.0], [7.034, 6.768, 7.0], [4.689, 9.205, 7.0], [8.44, 1.083, 7.0]]}, "structure_after_dft": {"cell_A": [[12.192, 0.0, 0.0], [-6.096, 10.558, 0.0], [0.0, 0.0, 31.524]], "symbols": ["Ga", "Ga", "Te", "Te", "Ga", "Ga", "Te", "Te", "Ga", "Ga", "Te", "Te", "Ga", "Ga", "Te", "Te", "Ga", "Ga", "Te", "Te", "Ga", "Ga", "Te", "Te", "Ga", "Ga", "Te", "Te", "Ga", "Ga", "Te", "Te", "Ga", "Ga", "Te", "Te", "S", "S", "S", "S", "S", "S", "S", "S", "S", "S", "S", "S", "S", "Nb", "Nb", "Nb", "Nb", "Nb", "Nb", "Nb", "Nb", "Nb", "Nb", "Nb", "Nb", "Nb", "S", "S", "S", "S", "S", "S", "S", "S", "S", "S", "S", "S", "S", "S", "S", "S", "S", "S", "S", "S", "S", "S", "S", "S", "S", "S", "Nb", "Nb", "Nb", "Nb", "Nb", "Nb", "Nb", "Nb", "Nb", "Nb", "Nb", "Nb", "Nb", "S", "S", "S", "S", "S", "S", "S", "S", "S", "S", "S", "S", "S"], "positions_A": [[-0.361, 1.297, 23.21], [-0.359, 1.3, 20.78], [-0.378, 3.642, 24.472], [-0.386, 3.648, 19.528], [-2.411, 4.813, 23.21], [-2.415, 4.813, 20.78], [-2.402, 7.153, 24.484], [-2.4, 7.158, 19.524], [-4.424, 8.335, 23.22], [-4.415, 8.336, 20.791], [-4.436, 10.678, 24.484], [-4.432, 10.672, 19.524], [3.694, 1.281, 23.221], [3.69, 1.271, 20.792], [3.686, 3.636, 24.464], [3.674, 3.625, 19.564], [1.652, 4.815, 23.215], [1.64, 4.817, 20.785], [1.665, 7.164, 24.464], [1.661, 7.179, 19.563], [-0.379, 8.334, 23.221], [-0.385, 8.341, 20.792], [-0.367, 10.677, 24.484], [-0.373, 10.675, 19.526], [7.76, 1.28, 23.212], [7.761, 1.276, 20.781], [7.758, 3.627, 24.472], [7.756, 3.615, 19.53], [5.727, 4.798, 23.215], [5.73, 4.786, 20.786], [5.732, 7.15, 24.463], [5.745, 7.145, 19.566], [3.703, 8.336, 23.216], [3.71, 8.344, 20.786], [3.703, 10.68, 24.473], [3.712, 10.684, 19.529], [-0.054, 0.014, 16.159], [3.26, 0.839, 16.169], [0.928, 3.256, 16.138], [-1.43, 5.685, 16.161], [-3.802, 8.144, 16.169], [6.539, 1.658, 16.161], [4.205, 4.096, 16.093], [1.848, 6.487, 16.093], [-0.5, 8.932, 16.17], [9.812, 2.452, 16.174], [7.463, 4.916, 16.137], [5.099, 7.333, 16.091], [2.759, 9.744, 16.136], [1.385, 1.342, 14.61], [4.66, 2.156, 14.596], [2.31, 4.595, 14.562], [-0.059, 7.061, 14.596], [-2.379, 9.491, 14.628], [7.944, 3.0, 14.611], [5.612, 5.44, 14.561], [3.229, 7.876, 14.561], [0.872, 10.306, 14.611], [-0.971, 3.798, 14.611], [-3.298, 6.266, 14.61], [6.551, 8.696, 14.594], [10.274, 0.562, 14.61], [-0.053, 0.023, 13.07], [3.248, 0.818, 13.073], [0.892, 3.235, 13.062], [-1.438, 5.681, 13.071], [-3.777, 8.142, 13.072], [6.546, 1.651, 13.072], [4.202, 4.065, 13.042], [1.826, 6.503, 13.042], [-0.511, 8.953, 13.073], [9.813, 2.452, 13.078], [7.499, 4.894, 13.062], [5.125, 7.343, 13.041], [2.759, 9.784, 13.062], [-0.469, 1.895, 10.148], [2.813, 2.707, 10.148], [0.469, 5.144, 10.148], [-1.876, 7.58, 10.148], [-4.22, 10.017, 10.148], [6.096, 3.519, 10.148], [3.751, 5.956, 10.148], [1.407, 8.392, 10.148], [5.158, 0.271, 10.148], [9.378, 4.332, 10.148], [7.034, 6.768, 10.148], [4.689, 9.205, 10.148], [8.44, 1.083, 10.148], [1.407, 1.354, 8.614], [4.689, 2.166, 8.614], [2.344, 4.602, 8.614], [0.0, 7.039, 8.614], [-2.344, 9.475, 8.614], [7.971, 2.978, 8.614], [5.627, 5.414, 8.614], [3.282, 7.851, 8.614], [0.938, 10.288, 8.614], [-0.938, 3.79, 8.614], [-3.282, 6.227, 8.614], [6.565, 8.663, 8.614], [10.316, 0.541, 8.614], [-0.469, 1.895, 7.068], [2.813, 2.707, 7.068], [0.469, 5.144, 7.068], [-1.876, 7.58, 7.068], [-4.22, 10.017, 7.068], [6.096, 3.519, 7.068], [3.751, 5.956, 7.068], [1.407, 8.392, 7.068], [5.158, 0.271, 7.068], [9.378, 4.332, 7.068], [7.034, 6.768, 7.068], [4.689, 9.205, 7.068], [8.44, 1.083, 7.068]]}}, {"contact_thickness": "2 layers", "contact_strains": [-0.0327, -0.0327], "area_A2": 171.63, "weight": 0.28, "values": {"electron_barrier_eV": 1.771, "hole_barrier_eV": 0.351, "work_function_of_slab_underside_eV": 6.234, "vacuum_level_change_on_adding_sheet_eV": -0.99, "rigid_work_of_separation_J_per_m2": 0.313, "spacing_between_outer_planes_A": 3.357}, "largest_force_eV_per_A": 0.022, "structure_from_learned_potential": {"cell_A": [[-0.0, 14.078, 0.0], [-12.192, -7.039, 0.0], [0.0, 0.0, 31.792]], "symbols": ["Ga", "Ga", "Te", "Te", "Ga", "Ga", "Te", "Te", "Ga", "Ga", "Te", "Te", "Ga", "Ga", "Te", "Te", "Ga", "Ga", "Te", "Te", "Ga", "Ga", "Te", "Te", "Ga", "Ga", "Te", "Te", "Ga", "Ga", "Te", "Te", "Ga", "Ga", "Te", "Te", "Ga", "Ga", "Te", "Te", "Ga", "Ga", "Te", "Te", "Ga", "Ga", "Te", "Te", "S", "S", "S", "S", "S", "S", "S", "S", "S", "S", "S", "S", "S", "S", "S", "S", "S", "S", "S", "Nb", "Nb", "Nb", "Nb", "Nb", "Nb", "Nb", "Nb", "Nb", "Nb", "Nb", "Nb", "Nb", "Nb", "Nb", "Nb", "Nb", "Nb", "Nb", "S", "S", "S", "S", "S", "S", "S", "S", "S", "S", "S", "S", "S", "S", "S", "S", "S", "S", "S", "S", "S", "S", "S", "S", "S", "S", "S", "S", "S", "S", "S", "S", "S", "S", "S", "S", "S", "S", "Nb", "Nb", "Nb", "Nb", "Nb", "Nb", "Nb", "Nb", "Nb", "Nb", "Nb", "Nb", "Nb", "Nb", "Nb", "Nb", "Nb", "Nb", "Nb", "S", "S", "S", "S", "S", "S", "S", "S", "S", "S", "S", "S", "S", "S", "S", "S", "S", "S", "S"], "positions_A": [[-10.37, -3.058, 23.503], [-10.38, -3.061, 21.073], [-10.364, -0.71, 24.778], [-10.384, -0.709, 19.826], [-6.303, -3.064, 23.482], [-6.301, -3.071, 21.049], [-6.302, -0.715, 24.759], [-6.296, -0.713, 19.818], [-8.338, 0.461, 23.488], [-8.338, 0.465, 21.056], [-8.334, 2.802, 24.778], [-8.334, 2.826, 19.827], [-10.372, 3.98, 23.512], [-10.372, 3.984, 21.081], [-10.367, 6.325, 24.792], [-10.364, 6.325, 19.824], [-4.268, 0.462, 23.489], [-4.26, 0.462, 21.057], [-4.27, 2.801, 24.783], [-4.256, 2.818, 19.819], [-6.301, 3.977, 23.506], [-6.296, 3.984, 21.076], [-6.303, 6.322, 24.79], [-6.302, 6.324, 19.821], [-8.335, 7.493, 23.512], [-8.335, 7.489, 21.083], [-8.332, 9.848, 24.774], [-8.352, 9.829, 19.828], [-0.205, 0.462, 23.511], [-0.201, 0.46, 21.081], [-0.204, 2.807, 24.791], [-0.212, 2.801, 19.817], [-2.236, 3.98, 23.513], [-2.233, 3.979, 21.083], [-2.24, 6.326, 24.792], [-2.235, 6.322, 19.826], [-4.273, 7.494, 23.509], [-4.27, 7.489, 21.079], [-4.276, 9.845, 24.778], [-4.26, 9.823, 19.816], [-0.212, 7.502, 23.512], [-0.213, 7.506, 21.082], [-0.211, 9.847, 24.791], [-0.203, 9.845, 19.818], [-2.243, 11.015, 23.504], [-2.236, 11.008, 21.074], [-2.242, 13.364, 24.777], [-2.218, 13.354, 19.824], [-10.88, -4.044, 16.477], [-7.681, -3.655, 16.386], [-9.592, -1.106, 16.387], [-11.547, 1.475, 16.486], [-6.439, -0.731, 16.315], [-8.346, 1.814, 16.401], [-10.281, 4.435, 16.511], [-3.271, -0.348, 16.416], [-5.177, 2.197, 16.419], [-7.076, 4.794, 16.494], [-8.973, 7.435, 16.502], [-0.024, 0.026, 16.517], [-1.952, 2.603, 16.503], [-3.873, 5.188, 16.526], [-5.787, 7.818, 16.486], [-0.629, 5.568, 16.511], [-2.589, 8.181, 16.518], [-4.532, 10.8, 16.404], [-1.329, 11.143, 16.492], [-9.426, -2.967, 14.808], [-6.209, -2.588, 14.743], [-8.149, 0.01, 14.741], [-10.073, 2.606, 14.872], [-4.929, 0.389, 14.763], [-6.868, 2.983, 14.836], [-8.788, 5.568, 14.919], [-1.72, 0.754, 14.889], [-3.653, 3.348, 14.898], [-5.579, 5.94, 14.922], [-7.497, 8.524, 14.862], [-10.707, -5.925, 14.914], [-0.441, 3.706, 14.914], [-2.365, 6.307, 14.942], [-4.282, 8.903, 14.882], [-11.353, -0.367, 14.868], [-1.077, 9.274, 14.917], [-2.996, 11.87, 14.834], [-11.988, 5.2, 14.924], [-10.96, -4.098, 13.291], [-7.73, -3.732, 13.216], [-9.682, -1.118, 13.217], [-11.578, 1.492, 13.298], [-6.426, -0.726, 13.16], [-8.377, 1.902, 13.227], [-10.286, 4.474, 13.316], [-3.184, -0.358, 13.239], [-5.141, 2.278, 13.244], [-7.081, 4.865, 13.305], [-9.016, 7.406, 13.31], [-0.008, -0.001, 13.321], [-1.944, 2.609, 13.314], [-3.864, 5.214, 13.338], [-5.778, 7.776, 13.301], [-0.683, 5.552, 13.324], [-2.561, 8.143, 13.33], [-4.466, 10.724, 13.231], [-1.26, 11.111, 13.303], [-11.122, -2.223, 10.184], [-7.914, -1.852, 10.184], [-9.839, 0.741, 10.184], [-11.764, 3.334, 10.184], [-6.63, 1.111, 10.184], [-8.556, 3.705, 10.184], [-10.48, 6.298, 10.184], [-3.422, 1.482, 10.184], [-5.347, 4.075, 10.184], [-7.272, 6.668, 10.184], [-9.197, -4.816, 10.184], [-0.214, 1.852, 10.184], [-2.139, 4.446, 10.184], [-4.064, 7.039, 10.184], [-5.989, 9.632, 10.184], [-0.856, 7.409, 10.184], [-2.78, 10.002, 10.184], [-4.706, -1.482, 10.184], [-1.497, 12.966, 10.184], [-9.411, -2.964, 8.595], [-6.203, -2.593, 8.595], [-8.128, 0.0, 8.595], [-10.053, 2.593, 8.595], [-4.919, 0.37, 8.595], [-6.844, 2.964, 8.595], [-8.769, 5.557, 8.595], [-1.711, 0.741, 8.595], [-3.636, 3.334, 8.595], [-5.561, 5.927, 8.595], [-7.486, 8.521, 8.595], [-10.694, -5.927, 8.595], [-0.428, 3.705, 8.595], [-2.353, 6.298, 8.595], [-4.278, 8.891, 8.595], [-11.336, -0.37, 8.595], [-1.069, 9.262, 8.595], [-2.994, 11.855, 8.595], [-11.978, 5.186, 8.595], [-11.122, -2.223, 7.0], [-7.914, -1.852, 7.0], [-9.839, 0.741, 7.0], [-11.764, 3.334, 7.0], [-6.63, 1.111, 7.0], [-8.556, 3.705, 7.0], [-10.48, 6.298, 7.0], [-3.422, 1.482, 7.0], [-5.347, 4.075, 7.0], [-7.272, 6.668, 7.0], [-9.197, -4.816, 7.0], [-0.214, 1.852, 7.0], [-2.139, 4.446, 7.0], [-4.064, 7.039, 7.0], [-5.989, 9.632, 7.0], [-0.856, 7.409, 7.0], [-2.78, 10.002, 7.0], [-4.706, -1.482, 7.0], [-1.497, 12.966, 7.0]]}, "structure_after_dft": {"cell_A": [[-0.0, 14.078, 0.0], [-12.192, -7.039, 0.0], [0.0, 0.0, 31.792]], "symbols": ["Ga", "Ga", "Te", "Te", "Ga", "Ga", "Te", "Te", "Ga", "Ga", "Te", "Te", "Ga", "Ga", "Te", "Te", "Ga", "Ga", "Te", "Te", "Ga", "Ga", "Te", "Te", "Ga", "Ga", "Te", "Te", "Ga", "Ga", "Te", "Te", "Ga", "Ga", "Te", "Te", "Ga", "Ga", "Te", "Te", "Ga", "Ga", "Te", "Te", "Ga", "Ga", "Te", "Te", "S", "S", "S", "S", "S", "S", "S", "S", "S", "S", "S", "S", "S", "S", "S", "S", "S", "S", "S", "Nb", "Nb", "Nb", "Nb", "Nb", "Nb", "Nb", "Nb", "Nb", "Nb", "Nb", "Nb", "Nb", "Nb", "Nb", "Nb", "Nb", "Nb", "Nb", "S", "S", "S", "S", "S", "S", "S", "S", "S", "S", "S", "S", "S", "S", "S", "S", "S", "S", "S", "S", "S", "S", "S", "S", "S", "S", "S", "S", "S", "S", "S", "S", "S", "S", "S", "S", "S", "S", "Nb", "Nb", "Nb", "Nb", "Nb", "Nb", "Nb", "Nb", "Nb", "Nb", "Nb", "Nb", "Nb", "Nb", "Nb", "Nb", "Nb", "Nb", "Nb", "S", "S", "S", "S", "S", "S", "S", "S", "S", "S", "S", "S", "S", "S", "S", "S", "S", "S", "S"], "positions_A": [[-10.371, -3.061, 23.43], [-10.38, -3.063, 21.0], [-10.369, -0.714, 24.686], [-10.389, -0.709, 19.756], [-6.304, -3.071, 23.424], [-6.303, -3.081, 20.994], [-6.303, -0.716, 24.667], [-6.3, -0.716, 19.774], [-8.342, 0.462, 23.423], [-8.349, 0.468, 20.993], [-8.338, 2.805, 24.685], [-8.336, 2.822, 19.754], [-10.372, 3.98, 23.43], [-10.377, 3.984, 21.0], [-10.369, 6.322, 24.696], [-10.371, 6.322, 19.737], [-4.262, 0.461, 23.425], [-4.253, 0.466, 20.995], [-4.269, 2.802, 24.693], [-4.258, 2.817, 19.755], [-6.299, 3.976, 23.435], [-6.297, 3.982, 21.006], [-6.306, 6.32, 24.699], [-6.302, 6.321, 19.751], [-8.337, 7.487, 23.432], [-8.341, 7.48, 21.002], [-8.338, 9.839, 24.682], [-8.35, 9.829, 19.758], [-0.203, 0.459, 23.432], [-0.2, 0.459, 21.002], [-0.205, 2.802, 24.696], [-0.216, 2.804, 19.749], [-2.235, 3.982, 23.44], [-2.234, 3.987, 21.012], [-2.24, 6.323, 24.71], [-2.245, 6.321, 19.743], [-4.271, 7.487, 23.442], [-4.27, 7.48, 21.014], [-4.273, 9.84, 24.69], [-4.266, 9.82, 19.756], [-0.218, 7.498, 23.437], [-0.228, 7.499, 21.008], [-0.209, 9.845, 24.694], [-0.211, 9.84, 19.747], [-2.241, 11.013, 23.432], [-2.237, 11.009, 21.002], [-2.237, 13.361, 24.687], [-2.225, 13.355, 19.751], [-10.887, -4.056, 16.408], [-7.682, -3.669, 16.336], [-9.598, -1.116, 16.336], [-11.543, 1.466, 16.413], [-6.432, -0.738, 16.283], [-8.343, 1.817, 16.352], [-10.272, 4.432, 16.439], [-3.255, -0.356, 16.36], [-5.167, 2.201, 16.362], [-7.067, 4.799, 16.423], [-8.972, 7.43, 16.432], [-0.019, 0.014, 16.442], [-1.949, 2.596, 16.425], [-3.866, 5.185, 16.444], [-5.777, 7.811, 16.416], [-0.63, 5.557, 16.43], [-2.578, 8.17, 16.437], [-4.516, 10.784, 16.349], [-1.313, 11.13, 16.422], [-9.418, -2.976, 14.759], [-6.201, -2.589, 14.711], [-8.143, 0.004, 14.712], [-10.066, 2.602, 14.81], [-4.929, 0.384, 14.727], [-6.871, 2.978, 14.783], [-8.787, 5.566, 14.847], [-1.713, 0.746, 14.819], [-3.654, 3.343, 14.824], [-5.578, 5.941, 14.845], [-7.492, 8.52, 14.802], [-10.703, -5.934, 14.841], [-0.435, 3.693, 14.837], [-2.359, 6.303, 14.859], [-4.272, 8.904, 14.812], [-11.343, -0.376, 14.803], [-1.066, 9.273, 14.84], [-2.985, 11.871, 14.78], [-11.979, 5.198, 14.849], [-10.941, -4.095, 13.224], [-7.712, -3.725, 13.166], [-9.66, -1.122, 13.168], [-11.564, 1.484, 13.232], [-6.421, -0.731, 13.124], [-8.366, 1.883, 13.177], [-10.277, 4.463, 13.247], [-3.191, -0.358, 13.185], [-5.143, 2.264, 13.19], [-7.073, 4.851, 13.238], [-9.0, 7.406, 13.242], [-0.003, -0.001, 13.247], [-1.94, 2.604, 13.242], [-3.859, 5.207, 13.261], [-5.769, 7.78, 13.235], [-0.668, 5.549, 13.251], [-2.555, 8.145, 13.254], [-4.464, 10.734, 13.178], [-1.261, 11.113, 13.235], [-11.122, -2.223, 10.307], [-7.914, -1.852, 10.307], [-9.839, 0.741, 10.307], [-11.764, 3.334, 10.307], [-6.63, 1.111, 10.307], [-8.556, 3.705, 10.307], [-10.48, 6.298, 10.307], [-3.422, 1.482, 10.307], [-5.347, 4.075, 10.307], [-7.272, 6.668, 10.307], [-9.197, -4.816, 10.307], [-0.214, 1.852, 10.307], [-2.139, 4.446, 10.307], [-4.064, 7.039, 10.307], [-5.989, 9.632, 10.307], [-0.856, 7.409, 10.307], [-2.78, 10.002, 10.307], [-4.706, -1.482, 10.307], [-1.497, 12.966, 10.307], [-9.411, -2.964, 8.725], [-6.203, -2.593, 8.725], [-8.128, 0.0, 8.725], [-10.053, 2.593, 8.725], [-4.919, 0.37, 8.725], [-6.844, 2.964, 8.725], [-8.769, 5.557, 8.725], [-1.711, 0.741, 8.725], [-3.636, 3.334, 8.725], [-5.561, 5.927, 8.725], [-7.486, 8.521, 8.725], [-10.694, -5.927, 8.725], [-0.428, 3.705, 8.725], [-2.353, 6.298, 8.725], [-4.278, 8.891, 8.725], [-11.336, -0.37, 8.725], [-1.069, 9.262, 8.725], [-2.994, 11.855, 8.725], [-11.978, 5.186, 8.725], [-11.122, -2.223, 7.128], [-7.914, -1.852, 7.128], [-9.839, 0.741, 7.128], [-11.764, 3.334, 7.128], [-6.63, 1.111, 7.128], [-8.556, 3.705, 7.128], [-10.48, 6.298, 7.128], [-3.422, 1.482, 7.128], [-5.347, 4.075, 7.128], [-7.272, 6.668, 7.128], [-9.197, -4.816, 7.128], [-0.214, 1.852, 7.128], [-2.139, 4.446, 7.128], [-4.064, 7.039, 7.128], [-5.989, 9.632, 7.128], [-0.856, 7.409, 7.128], [-2.78, 10.002, 7.128], [-4.706, -1.482, 7.128], [-1.497, 12.966, 7.128]]}}], "notes_on_the_results": {"notes": ["in the second cell, the contact's top layer has distorted, by up to 0.11 Å, as in a charge density wave that fits this cell or by the sheet's pull, while the slab's bottom was held flat, so the barriers and the step in the vacuum level include any change that this makes in the contact"]}, "run_times": ["starting structure from the learned potential PET-MAD, 2 runs (114 to 162 atoms): 46 to 67 s each on 16 vCPUs (AMD EPYC).", "r²SCAN+rVV10 relaxation in our DFT code, 2 runs (114 to 162 atoms): 484 to 842 s each on 60 vCPUs (AMD EPYC, Intel Xeon).", "r²SCAN+rVV10 single point in our DFT code, 2 runs (114 to 162 atoms): 114 to 245 s each on 60 vCPUs (AMD EPYC, Intel Xeon).", "r²SCAN+rVV10 single points on the whole and its two parts in our DFT code, 2 runs (114 to 162 atoms): 171 to 723 s each on 60 vCPUs (AMD EPYC, Intel Xeon)."]}